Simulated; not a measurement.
{"formula": "CuMgGeO4", "space_group": "Imma", "property": "relaxed structure and formation energy", "method": {"name": "r²SCAN", "program": "dft", "known_error": "On oxides and halides in our tests, it missed measured formation enthalpies by 0.07 eV per atom and volumes by 1% on average. Its competing phases and elements may have used any of our builds. Put on one zero, their energies agreed within 0.13 meV per atom in nine of ten, but about one magnetic run in fifty ended in another state."}, "notes": ["A learned potential took the relaxation's first steps, and DFT finished it. No distortion of lower symmetry was looked for, except any that an order of spins or orbitals brings, so the crystal may be unstable against one.", "The hull is built from a list of measured and predicted phases of these elements, in the same method. Most of those were relaxed by a learned potential and then loosely by DFT, which in a few left the potential's cell as it was.", "In our tests the cohesive energies of 22 transition metals missed by 0.4 eV per atom on average, and a compound carries its elements' errors in proportion.", "A label such as O1 counts that element's sites, in the structure's order.", "The formation energy is relative to fcc Cu, hcp Mg, diamond Ge and O₂ molecules.", "Our list of phases has no other structure of this formula, so none was compared.", "r²SCAN can choose the wrong magnetic order, or give one to a crystal that really has none."], "caution": "Some of these results are doubtful; see the notes after them.", "values": {"formation_energy_eV_per_atom": -1.834, "energy_above_hull_meV_per_atom": 66, "cohesive_energy_eV_per_atom": 4.81, "band_gap_eV": 1.12, "gap_is_direct": false, "least_direct_gap_eV": 1.37, "density_g_per_cm3": 5.12, "volume_Å3_per_atom": 10.41, "magnetic_order": "ferromagnetic", "kind_of_order_is_decided_in_this_method": false, "net_moment_μB_per_formula_unit": 1.0, "dimensions_of_bonding": 3, "is_polar": false, "nearest_neighbours_Å": {"Ge–O": 1.91, "Cu–O": 1.97, "Mg–O": 1.99}, "neighbours": {"Cu": "6 O (4 at 1.97 and 2 at 2.33 Å) [CuO₆ octahedron, uneven bonds, angles 78 to 102°]", "Mg": "4 O at 1.99 Å [MgO₄ tetrahedron, angles 101 to 113°]", "Ge": "6 O (2 at 1.91 and 4 at 1.92 Å) [GeO₆ octahedron, angles 83 to 97°]", "O1": "1 Ge at 1.91 Å, 2 Cu at 1.97 Å and 1 Mg at 1.99 Å", "O2": "2 Ge at 1.92 Å, 1 Mg at 1.99 Å and 1 Cu at 2.33 Å"}, "shortest_distances_of_other_pairs_Å": {"Cu–Cu": 2.85, "Ge–Ge": 2.86, "Cu–Ge": 3.01, "Cu–Mg": 3.32, "Mg–Mg": 3.4, "Mg–Ge": 3.45}, "lowest_mixture_of_other_formulas": [{"formula": "MgGeO3", "space_group": "C2/c", "share_of_atoms": 0.714, "formation_energy_eV_per_atom": -2.351, "structure_is_from": "the Materials Project"}, {"formula": "CuO", "space_group": "C2/c", "share_of_atoms": 0.286, "formation_energy_eV_per_atom": -0.771, "structure_is_from": "the Materials Project"}], "energy_above_that_mixture_meV_per_atom": 66}, "structure": {"cell": {"a": 5.704, "b": 5.713, "c": 8.942}, "sites": [["Cu", "4c", 0.25, 0.25, 0.25], ["Mg", "4e", 0, 0.25, 0.6463], ["Ge", "4a", 0, 0, 0], ["O", "8h", 0, 0.0186, 0.2127], ["O", "8i", 0.2236, 0.25, 0.9894]], "relaxed_in": "r²SCAN", "before_relaxation": {"source": "a calculated one from the Alexandria database", "space_group": "Imma", "cell": {"a": 5.768, "b": 5.784, "c": 9.086}, "sites": [["Cu", "4c", 0.25, 0.25, 0.25], ["Mg", "4e", 0, 0.25, 0.6471], ["Ge", "4a", 0, 0, 0], ["O", "8h", 0, 0.0189, 0.2127], ["O", "8i", 0.2245, 0.25, 0.9885]]}}, "notes_on_the_results": {"notes": ["Through its 6 O, Cu shares edges with 2 Cu and 4 Ge, and corners with 6 Mg. Through its 4 O, Mg shares corners with 6 Cu and 6 Ge. Through its 6 O, Ge shares edges with 4 Cu and 2 Ge, and corners with 6 Mg.", "The magnetic order is undecided, since the lowest states are too close to rank with confidence.", "The gap depends on the order: in r²SCAN and on the same k-points, another state, with opposed spins and no net moment, has a gap that is 0.19 eV wider.", "The band gap is indirect, from Γ to the zone-boundary point k = (0.5, 0.5, 0.5). Both edges of the gap belong to the minority spin. The least direct gap within one spin lies at a point near k = (0.5, 0.35, 0.5). Here k is in the reciprocal axes of the conventional cell.", "Without a U, the gap in r²SCAN of a compound with moments on an open d shell can be several times too narrow."]}, "run_times": {"relaxation_and_ground_state": ["The learned potential PET-MAD, first guess at the structure, which DFT may not use (14 atoms): 16 s on 4 vCPUs (AMD EPYC).", "r²SCAN single point, 8 runs: from 7 s (14 atoms, 72 k-points, light settings) to 25 s (14 atoms, 245 k-points, spin-polarised) on 4 vCPUs (AMD EPYC), summing to 1.9 min.", "r²SCAN single point, 9 runs (spin-polarised): from 8 s (28 atoms, 32 k-points, light settings) to 60 s (28 atoms, 192 k-points) on 16 vCPUs (AMD EPYC), summing to 3.5 min.", "r²SCAN relaxation, 2 runs (spin-polarised): 10 s (14 atoms, 72 k-points, 6 steps) and 83 s (28 atoms, 192 k-points, 4 steps) on 16 vCPUs (AMD EPYC).", "r²SCAN single point with band energies, 3 runs (14 atoms, 384 k-points, spin-polarised): from 12 s (bands at 18 k-points) to 16 s (bands at 72 k-points) on 16 vCPUs (AMD EPYC), summing to 41 s.", "Together these used 1.7 vCPU-hours."]}}